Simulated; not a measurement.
{"formula": "PtS2", "space_group": "P-3m1", "property": "relaxed structure and ground state", "method": {"name": "LDA", "program": "dft", "in_general": "The crystal is relaxed with density functional theory in a plane-wave PAW code, using LDA, the local density approximation, with spin. DFT starts from a learned potential's guess (PET-MAD or PET-OMat) where that lies near the starting structure, and from the starting structure too where the guess goes far. A few collinear magnetic orders are tried wherever a moment survives, and the relaxation keeps the starting symmetry unless such an order lowers it. All this is at 0 K, for perfectly ordered crystals, without zero-point energy, spin–orbit coupling, a Hubbard U or long-range dispersion forces.", "caveats": ["Its PAW files were made for PBE, and in tests two programs' LDA formation energies typically differed by 0.01 eV per atom, and by 0.02 in oxides."]}, "values": {"volume_Å3_per_atom": 16.57, "density_g_per_cm3": 8.66, "formation_energy_eV_per_atom": -0.475, "band_gap_eV": 0.0, "magnetic_order": "none"}, "structure": {"cell": {"a": 3.563, "c": 4.523}, "sites": [["Pt", "1a", 0, 0, 0], ["S", "2d", "1/3", "2/3", 0.2625]], "relaxed_in": "LDA", "starting_structure": "a measured one from the Crystallography Open Database", "before_relaxation": {"space_group": "P-3m1", "cell": {"a": 3.537, "c": 5.019}, "sites": [["Pt", "1a", 0, 0, 0], ["S", "2d", "1/3", "2/3", 0.25]]}}, "measured": ["Measured at an unlisted temperature: a = 3.537 Å and c = 5.019 Å (Zeitschrift für Physikalische Chemie, Abteilung B: Chemie der Elementarprozesse, Aufbau der Materie 2, 349, 1929; COD 1541044). Cells that old were often given in kX units, and so may be 0.2% too short. The relaxed volume is 8.6% smaller. In the measured cell, the relaxed fractional coordinates put every atom within 0.07 Å of its measured place."], "notes_on_the_results": {"notes": ["Relaxed PtS₂: space group P-3m1, 3 atoms in the primitive cell, 16.57 Å³ per atom, 8.66 g/cm³", "Neighbours: Pt has 6 S at 2.37 Å [PtS₆ octahedron, angles 83 to 97°]. S has 3 Pt at 2.37 Å. The shortest Pt–Pt distance is 3.56 Å.", "The strongest bonds, judged by their lengths, form layers, and the shortest contact between those is S–S at 2.97 Å.", "Formation energy: −0.475 eV per atom, from fcc Pt (space group Fm-3m) and orthorhombic S₈ (space group Fddd).", "Magnetism: no moments. No lower state came from starting with parallel spins.", "Band gap (LDA): none, as the valence and conduction bands overlap, by at least 0.32 eV. The density of states at the Fermi level, averaged over about 0.1 eV, is 0.06 per eV per atom."]}, "run_times": {"this_calculation": ["LDA single point, 4 runs (3 atoms): from 2 s (800 k-points, light settings) to 11 s (800 k-points, spin-polarised, light settings) on 4 vCPUs (Intel Xeon), summing to 26 s.", "LDA relaxation, 3 runs (3 atoms): from 6 s (864 k-points, 4 steps) to 2.2 min (4,500 k-points, 7 steps) on 4 vCPUs (Intel Xeon), summing to 2.8 min.", "LDA single point with band energies, 4 runs (3 atoms, 972 k-points): from 2 s (bands at 18 k-points) to 32 s (bands at 1,678 k-points) on 4 vCPUs (Intel Xeon), summing to 41 s.", "Together these used 16 vCPU-minutes."]}}